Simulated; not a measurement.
{"formula": "Tl2TiBrCl5", "space_group": "I4mm", "property": "band gap", "method": {"name": "HSE06, without phonons or spin–orbit coupling, but for the values that name the coupling", "program": "dft", "known_error": "We have no test on such crystals, and in our tests on other compounds of early transition metals HSE06 was usually wider than the measured gap, mostly an edge of absorption, by 0.4 to 1.0 eV."}, "notes": ["The change that spin–orbit coupling makes to the gap is from HSE06 made self-consistent with it.", "In our tests on five halides of Tl or Pb, HSE06's gap with the coupling was 0.4 to 1.0 eV narrower than the measured one.", "Coordinates of k are in the reciprocal axes of the conventional cell."], "structure": {"cell": {"a": 6.881, "c": 9.954}, "sites": [["Tl", "4b", 0, 0.5, 0], ["Ti", "2a", 0, 0, 0.2526], ["Br", "2a", 0, 0, 0.9982], ["Cl", "2a", 0, 0, 0.4877], ["Cl", "8c", 0.2399, 0.2399, 0.2478]], "relaxed_in": "r²SCAN+rVV10", "starting_structure": "a calculated one from the Alexandria database"}, "values": {"band_gap_eV": 2.79, "gap_type": "indirect", "valence_top_at": "zone-boundary point k = (0.5, 0.5, 0)", "conduction_bottom_at": "Γ", "least_direct_gap_eV": 3.01, "least_direct_gap_at": "zone-boundary point k = (0.5, 0.5, 0)", "band_gap_with_spin_orbit_eV": 2.69, "least_direct_gap_with_spin_orbit_eV": 2.92}, "ground_state": {"method": "r²SCAN+rVV10", "program": "dft", "energy_above_hull_meV_per_atom": 2, "band_gap_eV": 1.94, "band_gap_with_spin_orbit_eV": 1.87, "magnetic_order": "none"}, "run_times": {"this_property": ["HSE06 single point with band energies (9 atoms, 75 k-points, bands at 4 k-points): 66 s on 16 vCPUs (Intel Xeon).", "HSE06 single point (9 atoms, 16 k-points): 7 s on 16 vCPUs (Intel Xeon).", "HSE06+SOC single point (9 atoms, 16 k-points): 52 s on 16 vCPUs (Intel Xeon).", "Together these used 33 vCPU-minutes."]}}